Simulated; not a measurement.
{"formula": "W(PO4)2", "space_group": "P-3m1", "property": "band gap", "method": {"name": "HSE06, without phonons or spin–orbit coupling, but for the values that name the coupling", "program": "dft", "known_error": "In our tests on 25 oxides of early transition metals to which it gave 2 to 4 eV, HSE06 missed the measured gap, mostly an edge of absorption, by 0.4 eV on average, and was usually too wide."}, "notes": ["HSE06's band edges were sought on its k-mesh, at points where the ground state's bands lie at or near their edges, and where its own levels pointed to a narrower gap. So a place that symmetry doesn't fix is usually taken from those bands, and is only rough.", "The change that spin–orbit coupling makes to the gap is from HSE06 made self-consistent with it.", "Coordinates of k are in the reciprocal axes of the conventional cell."], "values": {"band_gap_eV": 3.1, "gap_type": "indirect, but nearly direct", "valence_top_at": "near k = (0.3, 0, 0.04)", "conduction_bottom_at": "Γ", "least_direct_gap_eV": 3.11, "least_direct_gap_at": "Γ", "band_gap_with_spin_orbit_eV": 3.02, "gap_type_with_spin_orbit": "direct, or nearly so", "least_direct_gap_with_spin_orbit_eV": 3.02}, "structure": {"cell": {"a": 5.133, "c": 5.666}, "sites": [["W", "1a", 0, 0, 0], ["P", "2d", "1/3", "2/3", 0.3074], ["O", "2d", "1/3", "2/3", 0.5649], ["O", "6i", 0.1738, 0.8262, 0.1908]], "relaxed_in": "r²SCAN+rVV10", "starting_structure": "a calculated one from the Alexandria database"}, "ground_state": {"method": "r²SCAN+rVV10", "program": "dft", "energy_above_hull_meV_per_atom": 49, "band_gap_eV": 2.14, "band_gap_with_spin_orbit_eV": 2.06, "magnetic_order": "none"}, "notes_on_the_results": {"notes": ["The remaining notes are on the crystal's structure and ground state.", "The crystal lies 49 meV per atom above another structure of this formula, one from the Materials Project in space group C2/m."]}, "run_times": {"this_property": ["HSE06 single point with band energies, 2 runs (11 atoms): 4 s (36 k-points, bands at 1 k-point) and 19 s (100 k-points, bands at 7 k-points) on 16 vCPUs (AMD EPYC).", "HSE06+SOC single point with band energies (11 atoms, 36 k-points, bands at 1 k-point): 26 s on 16 vCPUs (Intel Xeon).", "Together these used 13 vCPU-minutes."]}}